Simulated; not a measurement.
{"material": "amorphous Mg₀.₆Y₀.₄O₁.₂ on GaN", "family": "amorphous insulators on GaN and silicon carbide", "design": {"channel": "GaN", "host": "Mg", "guest": "Y", "share": 0.4, "nitrogen": 0}, "what": "one periodic stack of amorphous Mg₀.₆Y₀.₄O₁.₂ and GaN(0001), with two interfaces", "formula": "Ga120Mg33Y22H18N120O75", "method": "Quenched from the melt with the learned potential PET-MAD, and partly relaxed in r²SCAN with the channel's inner planes held. The barriers use this stack's line-up, HSE06 edges for the channel, and dielectric-dependent PBE0 edges for the vibrating glass. The channel is two mirrored halves, whose backs are capped with hydrogen and face each other across a gap.", "check_against_measurements": {"summary": "Barriers for holes were compared with 18 photoemission values from three groups, mostly of simple oxides on GaN. A change of insulator within one group's values was 0.63 eV off, against 1.03 eV for predicting no change, but among the metal oxides alone it was hardly better than predicting no change. Barriers for electrons failed the same check (1.6 eV off, no better than no change), and oxynitrides, the interface's own dipole and the other properties are unchecked.", "properties": {"barrier for holes": {"bar": "missed, with an error in a change of 0.63 eV, where 0.5 was allowed and predicting no change gives 1.03", "least_change_taken_as_resolved": "0.65 eV"}}, "failed": {"barrier for electrons": "an error in a change of 1.63 eV, against a bar of 0.50 and 1.60 for predicting no change"}}, "caveats": ["The hybrid's gaps of these glasses can miss those of real films by about 2 eV either way. Silica's is 9.9 eV against a measured 8.9 (Afanas'ev and Stesmans, 2000), and MgO's barriers on GaN are 2.3 eV for holes and 0.1 for electrons, against a measured 1.2 and 2.8 (Supardan and colleagues, 2019)."], "why_null": "On GaN, this method put the conduction edge about 3 eV too low for MgO, and 1.5 eV too high for an oxide of Al and Ti, so it gives no barrier for electrons for insulators like those.", "caution": "Some of these results are doubtful; see the notes after them.", "against_photoemission": "This very pair wasn't compared. In the check's MgO on GaN, the insulator's conduction edge over the channel's valence edge is 2.91 eV below one group's measured value, and the barrier for holes is 1.12 eV above one group's measured value. This design may miss by another amount.", "quench_ps": 13.8, "barriers_ev": {"electrons": null, "holes": 1.449}, "r2scan_gap_at_one_k_point_ev": 2.383, "largest_force_left_ev_angstrom": 0.052, "structure_from_learned_potential": {"lattice_angstrom": [[9.567, 5.524, 0.0], [-9.567, 5.524, 0.0], [0.0, 0.0, 47.137]], "sites_fractional": [["Ga", 0.9979, 0.4952, 0.5954], ["Ga", 0.1624, 0.8333, 0.5926], ["Ga", 0.9972, 0.9985, 0.5934], ["Ga", 0.1634, 0.3256, 0.5971], ["Ga", 0.3297, 0.6649, 0.5869], ["Ga", 0.3348, 0.164, 0.5966], ["Ga", 0.497, 0.5015, 0.5972], ["Ga", 0.6691, 0.8343, 0.5962], ["Ga", 0.4965, 0.0005, 0.5969], ["Ga", 0.6677, 0.3396, 0.5956], ["Ga", 0.8324, 0.6685, 0.5963], ["Ga", 0.8264, 0.1633, 0.5936], ["N", 0.1624, 0.6629, 0.5803], ["N", 0.3335, 0.9991, 0.5812], ["N", 0.1693, 0.1653, 0.5818], ["N", 0.328, 0.4957, 0.5822], ["N", 0.4994, 0.8338, 0.5824], ["N", 0.4967, 0.3351, 0.5825], ["N", 0.6644, 0.6663, 0.5822], ["N", 0.8295, 0.9987, 0.5806], ["N", 0.6596, 0.1673, 0.5817], ["N", 0.8357, 0.5032, 0.5818], ["N", 0.9949, 0.8309, 0.5803], ["N", 0.9994, 0.3294, 0.5819], ["Ga", 0.1641, 0.6659, 0.5388], ["Ga", 0.3342, 0.001, 0.5401], ["Ga", 0.1676, 0.1665, 0.5405], ["Ga", 0.3328, 0.4967, 0.5398], ["Ga", 0.5026, 0.836, 0.5397], ["Ga", 0.4994, 0.3333, 0.5409], ["Ga", 0.6667, 0.6664, 0.5408], ["Ga", 0.833, 0.9999, 0.5397], ["Ga", 0.6655, 0.1672, 0.5404], ["Ga", 0.8334, 0.5006, 0.5405], ["Ga", 0.9983, 0.8326, 0.5396], ["Ga", 0.0004, 0.3329, 0.5404], ["N", 0.0, 0.5, 0.5266], ["N", 0.1667, 0.8333, 0.5266], ["N", 0.0, 0.0, 0.5266], ["N", 0.1667, 0.3333, 0.5266], ["N", 0.3333, 0.6667, 0.5266], ["N", 0.3333, 0.1667, 0.5266], ["N", 0.5, 0.5, 0.5266], ["N", 0.6667, 0.8333, 0.5266], ["N", 0.5, 0.0, 0.5266], ["N", 0.6667, 0.3333, 0.5266], ["N", 0.8333, 0.6667, 0.5266], ["N", 0.8333, 0.1667, 0.5266], ["Ga", 0.0, 0.5, 0.485], ["Ga", 0.1667, 0.8333, 0.485], ["Ga", 0.0, 0.0, 0.485], ["Ga", 0.1667, 0.3333, 0.485], ["Ga", 0.3333, 0.6667, 0.485], ["Ga", 0.3333, 0.1667, 0.485], ["Ga", 0.5, 0.5, 0.485], ["Ga", 0.6667, 0.8333, 0.485], ["Ga", 0.5, 0.0, 0.485], ["Ga", 0.6667, 0.3333, 0.485], ["Ga", 0.8333, 0.6667, 0.485], ["Ga", 0.8333, 0.1667, 0.485], ["N", 0.1667, 0.6667, 0.4715], ["N", 0.3333, 1.0, 0.4715], ["N", 0.1667, 0.1667, 0.4715], ["N", 0.3333, 0.5, 0.4715], ["N", 0.5, 0.8333, 0.4715], ["N", 0.5, 0.3333, 0.4715], ["N", 0.6667, 0.6667, 0.4715], ["N", 0.8333, 1.0, 0.4715], ["N", 0.6667, 0.1667, 0.4715], ["N", 0.8333, 0.5, 0.4715], ["N", 0.0, 0.8333, 0.4715], ["N", 1.0, 0.3333, 0.4715], ["Ga", 0.1667, 0.6667, 0.4299], ["Ga", 0.3333, 1.0, 0.4299], ["Ga", 0.1667, 0.1667, 0.4299], ["Ga", 0.3333, 0.5, 0.4299], ["Ga", 0.5, 0.8333, 0.4299], ["Ga", 0.5, 0.3333, 0.4299], ["Ga", 0.6667, 0.6667, 0.4299], ["Ga", 0.8333, 1.0, 0.4299], ["Ga", 0.6667, 0.1667, 0.4299], ["Ga", 0.8333, 0.5, 0.4299], ["Ga", 0.0, 0.8333, 0.4299], ["Ga", 1.0, 0.3333, 0.4299], ["N", 0.0, 0.5, 0.4164], ["N", 0.1667, 0.8333, 0.4164], ["N", 0.0, 0.0, 0.4164], ["N", 0.1667, 0.3333, 0.4164], ["N", 0.3333, 0.6667, 0.4164], ["N", 0.3333, 0.1667, 0.4164], ["N", 0.5, 0.5, 0.4164], ["N", 0.6667, 0.8333, 0.4164], ["N", 0.5, 0.0, 0.4164], ["N", 0.6667, 0.3333, 0.4164], ["N", 0.8333, 0.6667, 0.4164], ["N", 0.8333, 0.1667, 0.4164], ["Ga", 0.0, 0.5, 0.3748], ["Ga", 0.1667, 0.8333, 0.3748], ["Ga", 0.0, 0.0, 0.3748], ["Ga", 0.1667, 0.3333, 0.3748], ["Ga", 0.3333, 0.6667, 0.3748], ["Ga", 0.3333, 0.1667, 0.3748], ["Ga", 0.5, 0.5, 0.3748], ["Ga", 0.6667, 0.8333, 0.3748], ["Ga", 0.5, 0.0, 0.3748], ["Ga", 0.6667, 0.3333, 0.3748], ["Ga", 0.8333, 0.6667, 0.3748], ["Ga", 0.8333, 0.1667, 0.3748], ["N", 0.1667, 0.6667, 0.3613], ["N", 0.3333, 1.0, 0.3613], ["N", 0.1667, 0.1667, 0.3613], ["N", 0.3333, 0.5, 0.3613], ["N", 0.5, 0.8333, 0.3613], ["N", 0.5, 0.3333, 0.3613], ["N", 0.6667, 0.6667, 0.3613], ["N", 0.8333, 1.0, 0.3613], ["N", 0.6667, 0.1667, 0.3613], ["N", 0.8333, 0.5, 0.3613], ["N", 0.0, 0.8333, 0.3613], ["N", 1.0, 0.3333, 0.3613], ["H", 0.3333, 1.0, 0.3396], ["H", 0.1667, 0.1667, 0.3396], ["H", 0.3333, 0.5, 0.3396], ["H", 0.5, 0.8333, 0.3396], ["H", 0.6667, 0.6667, 0.3396], ["H", 0.6667, 0.1667, 0.3396], ["H", 0.8333, 0.5, 0.3396], ["H", 0.0, 0.8333, 0.3396], ["H", 1.0, 0.3333, 0.3396], ["Ga", 0.0025, 0.5017, 0.9997], ["Ga", 0.1682, 0.8331, 0.0017], ["Ga", 0.003, 0.0024, 0.9995], ["Ga", 0.1691, 0.3336, 0.9981], ["Ga", 0.337, 0.6671, 0.9986], ["Ga", 0.3305, 0.1661, 0.0009], ["Ga", 0.5042, 0.5022, 0.0002], ["Ga", 0.6708, 0.8337, 0.0], ["Ga", 0.5002, 0.9979, 0.0017], ["Ga", 0.6706, 0.3343, 0.001], ["Ga", 0.8353, 0.6684, 0.9993], ["Ga", 0.8365, 0.1705, 0.0011], ["N", 0.1707, 0.6662, 0.0137], ["N", 0.335, 0.0021, 0.0143], ["N", 0.1668, 0.169, 0.0139], ["N", 0.3349, 0.4995, 0.0125], ["N", 0.5027, 0.8319, 0.0136], ["N", 0.5008, 0.333, 0.0133], ["N", 0.6691, 0.6674, 0.0138], ["N", 0.8357, 0.0018, 0.0134], ["N", 0.6673, 0.1662, 0.0142], ["N", 0.8359, 0.5024, 0.0138], ["N", 0.0005, 0.8348, 0.0137], ["N", 0.0051, 0.3361, 0.0133], ["Ga", 0.1675, 0.6662, 0.055], ["Ga", 0.3336, 0.0005, 0.0555], ["Ga", 0.1663, 0.1672, 0.0551], ["Ga", 0.3331, 0.4998, 0.0544], ["Ga", 0.5002, 0.8324, 0.055], ["Ga", 0.5001, 0.3334, 0.055], ["Ga", 0.6673, 0.6669, 0.0551], ["Ga", 0.8338, 0.0, 0.0549], ["Ga", 0.6669, 0.1667, 0.0555], ["Ga", 0.8342, 0.5008, 0.055], ["Ga", 0.9996, 0.8334, 0.055], ["Ga", 0.0014, 0.3342, 0.0548], ["N", 0.0, 0.5, 0.0687], ["N", 0.1667, 0.8333, 0.0687], ["N", 0.0, 0.0, 0.0687], ["N", 0.1667, 0.3333, 0.0687], ["N", 0.3333, 0.6667, 0.0687], ["N", 0.3333, 0.1667, 0.0687], ["N", 0.5, 0.5, 0.0687], ["N", 0.6667, 0.8333, 0.0687], ["N", 0.5, 0.0, 0.0687], ["N", 0.6667, 0.3333, 0.0687], ["N", 0.8333, 0.6667, 0.0687], ["N", 0.8333, 0.1667, 0.0687], ["Ga", 0.0, 0.5, 0.1102], ["Ga", 0.1667, 0.8333, 0.1102], ["Ga", 0.0, 0.0, 0.1102], ["Ga", 0.1667, 0.3333, 0.1102], ["Ga", 0.3333, 0.6667, 0.1102], ["Ga", 0.3333, 0.1667, 0.1102], ["Ga", 0.5, 0.5, 0.1102], ["Ga", 0.6667, 0.8333, 0.1102], ["Ga", 0.5, 0.0, 0.1102], ["Ga", 0.6667, 0.3333, 0.1102], ["Ga", 0.8333, 0.6667, 0.1102], ["Ga", 0.8333, 0.1667, 0.1102], ["N", 0.1667, 0.6667, 0.1238], ["N", 0.3333, 1.0, 0.1238], ["N", 0.1667, 0.1667, 0.1238], ["N", 0.3333, 0.5, 0.1238], ["N", 0.5, 0.8333, 0.1238], ["N", 0.5, 0.3333, 0.1238], ["N", 0.6667, 0.6667, 0.1238], ["N", 0.8333, 1.0, 0.1238], ["N", 0.6667, 0.1667, 0.1238], ["N", 0.8333, 0.5, 0.1238], ["N", 0.0, 0.8333, 0.1238], ["N", 1.0, 0.3333, 0.1238], ["Ga", 0.1667, 0.6667, 0.1653], ["Ga", 0.3333, 1.0, 0.1653], ["Ga", 0.1667, 0.1667, 0.1653], ["Ga", 0.3333, 0.5, 0.1653], ["Ga", 0.5, 0.8333, 0.1653], ["Ga", 0.5, 0.3333, 0.1653], ["Ga", 0.6667, 0.6667, 0.1653], ["Ga", 0.8333, 1.0, 0.1653], ["Ga", 0.6667, 0.1667, 0.1653], ["Ga", 0.8333, 0.5, 0.1653], ["Ga", 0.0, 0.8333, 0.1653], ["Ga", 1.0, 0.3333, 0.1653], ["N", 0.0, 0.5, 0.1789], ["N", 0.1667, 0.8333, 0.1789], ["N", 0.0, 0.0, 0.1789], ["N", 0.1667, 0.3333, 0.1789], ["N", 0.3333, 0.6667, 0.1789], ["N", 0.3333, 0.1667, 0.1789], ["N", 0.5, 0.5, 0.1789], ["N", 0.6667, 0.8333, 0.1789], ["N", 0.5, 0.0, 0.1789], ["N", 0.6667, 0.3333, 0.1789], ["N", 0.8333, 0.6667, 0.1789], ["N", 0.8333, 0.1667, 0.1789], ["Ga", 0.0, 0.5, 0.2204], ["Ga", 0.1667, 0.8333, 0.2204], ["Ga", 0.0, 0.0, 0.2204], ["Ga", 0.1667, 0.3333, 0.2204], ["Ga", 0.3333, 0.6667, 0.2204], ["Ga", 0.3333, 0.1667, 0.2204], ["Ga", 0.5, 0.5, 0.2204], ["Ga", 0.6667, 0.8333, 0.2204], ["Ga", 0.5, 0.0, 0.2204], ["Ga", 0.6667, 0.3333, 0.2204], ["Ga", 0.8333, 0.6667, 0.2204], ["Ga", 0.8333, 0.1667, 0.2204], ["N", 0.1667, 0.6667, 0.234], ["N", 0.3333, 1.0, 0.234], ["N", 0.1667, 0.1667, 0.234], ["N", 0.3333, 0.5, 0.234], ["N", 0.5, 0.8333, 0.234], ["N", 0.5, 0.3333, 0.234], ["N", 0.6667, 0.6667, 0.234], ["N", 0.8333, 1.0, 0.234], ["N", 0.6667, 0.1667, 0.234], ["N", 0.8333, 0.5, 0.234], ["N", 0.0, 0.8333, 0.234], ["N", 1.0, 0.3333, 0.234], ["H", 0.3333, 1.0, 0.2556], ["H", 0.1667, 0.1667, 0.2556], ["H", 0.3333, 0.5, 0.2556], ["H", 0.5, 0.8333, 0.2556], ["H", 0.6667, 0.6667, 0.2556], ["H", 0.6667, 0.1667, 0.2556], ["H", 0.8333, 0.5, 0.2556], ["H", 0.0, 0.8333, 0.2556], ["H", 1.0, 0.3333, 0.2556], ["O", 0.363, 0.0212, 0.6937], ["O", 0.5089, 0.5111, 0.7389], ["O", 0.4921, 0.5282, 0.6354], ["O", 0.0005, 0.5051, 0.9607], ["Mg", 0.3224, 0.825, 0.9414], ["O", 0.7291, 0.5629, 0.7725], ["O", 0.0163, 0.8299, 0.9157], ["O", 0.2318, 0.7191, 0.7375], ["O", 0.8832, 0.5663, 0.7002], ["O", 0.809, 0.3674, 0.8523], ["O", 0.4947, 0.9876, 0.9622], ["Y", 0.1595, 0.8471, 0.7144], ["Mg", 0.8833, 0.6787, 0.8902], ["O", 0.1665, 0.6818, 0.9154], ["Mg", 0.3032, 0.9047, 0.6557], ["O", 0.8243, 0.8412, 0.73], ["Mg", 0.1614, 0.9797, 0.9422], ["Y", 0.7867, 0.4903, 0.8124], ["O", 0.2198, 0.5058, 0.7677], ["Mg", 0.9925, 0.1711, 0.9402], ["Y", 0.5432, 0.2084, 0.6622], ["Mg", 0.5135, 0.9906, 0.7093], ["Y", 0.0004, 0.6543, 0.6577], ["O", 0.3693, 0.2972, 0.7935], ["Mg", 0.717, 0.7181, 0.7915], ["O", 0.6683, 0.3707, 0.6339], ["O", 0.5015, 0.3426, 0.9169], ["O", 0.0504, 0.8836, 0.6799], ["O", 0.7075, 0.6921, 0.8962], ["O", 0.6903, 0.1709, 0.6904], ["O", 0.7831, 0.6765, 0.829], ["O", 0.5521, 0.417, 0.8481], ["Y", 0.8964, 0.0869, 0.8171], ["O", 0.8526, 0.0068, 0.9164], ["O", 0.0342, 0.7315, 0.8598], ["O", 0.0275, 0.3864, 0.7012], ["O", 0.8963, 0.9107, 0.7917], ["Mg", 0.8431, 0.3512, 0.9391], ["Y", 0.2886, 0.4312, 0.8039], ["Y", 0.7589, 0.9082, 0.8764], ["Y", 0.8493, 0.859, 0.6638], ["Mg", 0.0761, 0.2383, 0.7127], ["O", 0.8278, 0.6734, 0.6362], ["O", 0.5418, 0.3656, 0.6889], ["Mg", 0.6175, 0.6116, 0.8549], ["O", 0.1708, 0.0067, 0.7452], ["O", 0.9733, 0.3158, 0.9128], ["O", 0.5001, 0.1158, 0.8505], ["O", 0.8032, 0.1616, 0.6318], ["Mg", 0.6794, 0.4941, 0.9415], ["Y", 0.0095, 0.866, 0.8271], ["O", 0.1764, 0.3292, 0.9576], ["O", 0.6767, 0.333, 0.9617], ["O", 0.2073, 0.7312, 0.6798], ["O", 0.8036, 0.3275, 0.748], ["Y", 0.6346, 0.3464, 0.8815], ["Mg", 0.6455, 0.5154, 0.6547], ["Mg", 0.5357, 0.3859, 0.7679], ["Mg", 0.4165, 0.4332, 0.7027], ["Mg", 0.9833, 0.9771, 0.7544], ["Mg", 0.1861, 0.5817, 0.705], ["Mg", 0.4821, 0.9922, 0.8847], ["O", 0.3156, 0.1626, 0.9608], ["O", 0.5138, 0.6656, 0.7896], ["O", 0.5704, 0.76, 0.8512], ["Mg", 0.1796, 0.662, 0.776], ["O", 0.8108, 0.4957, 0.9111], ["O", 0.0146, 0.0131, 0.9603], ["O", 0.2401, 0.0187, 0.8148], ["Mg", 0.346, 0.9417, 0.8313], ["O", 0.9897, 0.994, 0.6316], ["O", 0.3325, 0.9837, 0.9135], ["O", 0.5689, 0.9275, 0.7434], ["O", 0.1537, 0.8148, 0.63], ["O", 0.842, 0.1847, 0.962], ["Mg", 0.6865, 0.1873, 0.8298], ["Mg", 0.2976, 0.1059, 0.777], ["Mg", 0.64, 0.1871, 0.7679], ["O", 0.655, 0.1696, 0.907], ["O", 0.5148, 0.5048, 0.9605], ["Mg", 0.1763, 0.828, 0.8913], ["O", 0.6697, 0.8493, 0.6353], ["Y", 0.1638, 0.4984, 0.9298], ["O", 0.8346, 0.6705, 0.9598], ["Y", 0.9777, 0.2963, 0.6564], ["O", 0.9673, 0.1495, 0.7468], ["O", 0.36, 0.5776, 0.701], ["Mg", 0.4483, 0.7368, 0.8195], ["O", 0.01, 0.5521, 0.8], ["O", 0.5336, 0.8539, 0.9057], ["O", 0.2483, 0.2449, 0.7014], ["O", 0.598, 0.8922, 0.6874], ["O", 0.9415, 0.0945, 0.6841], ["O", 0.6595, 0.6604, 0.6828], ["Y", 0.4355, 0.6739, 0.7462], ["Y", 0.9728, 0.3329, 0.771], ["Y", 0.1616, 0.1206, 0.6597], ["O", 0.3493, 0.6713, 0.959], ["Mg", 0.3982, 0.6909, 0.8764], ["O", 0.7731, 0.1606, 0.7946], ["Mg", 0.8459, 0.2488, 0.881], ["O", 0.004, 0.485, 0.6344], ["O", 0.3403, 0.1419, 0.6362], ["Mg", 0.6658, 0.0127, 0.6539], ["Y", 0.496, 0.6897, 0.6643], ["O", 0.1544, 0.2999, 0.6363], ["O", 0.2977, 0.7758, 0.8075], ["Y", 0.1356, 0.6199, 0.8399], ["O", 0.1711, 0.832, 0.9632], ["Mg", 0.3535, 0.3433, 0.9419], ["Mg", 0.8666, 0.8511, 0.9389], ["Y", 0.6797, 0.0111, 0.9378], ["Y", 0.4888, 0.1626, 0.9391], ["O", 0.7675, 0.0915, 0.8542], ["Mg", 0.4487, 0.2424, 0.8259], ["O", 0.6144, 0.2834, 0.8018], ["O", 0.07, 0.2849, 0.8085], ["Y", 0.7334, 0.6117, 0.7238], ["O", 0.3227, 0.8201, 0.8643], ["O", 0.9474, 0.9791, 0.8515], ["O", 0.297, 0.5641, 0.8405], ["O", 0.4904, 0.9921, 0.6371], ["O", 0.4704, 0.1885, 0.7516], ["O", 0.3503, 0.5389, 0.9056], ["Mg", 0.8319, 0.3663, 0.7088], ["Y", 0.5248, 0.6684, 0.9316], ["Mg", 0.3574, 0.1664, 0.7186], ["Mg", 0.0093, 0.6736, 0.942], ["Y", 0.769, 0.0033, 0.7211], ["O", 0.6846, 0.8356, 0.9604]]}, "structure_after_r2scan": {"lattice_angstrom": [[9.567, 5.524, 0.0], [-9.567, 5.524, 0.0], [0.0, 0.0, 47.137]], "sites_fractional": [["Ga", 0.9978, 0.4957, 0.5954], ["Ga", 0.1649, 0.8367, 0.5935], ["Ga", 0.9977, 0.0001, 0.5926], ["Ga", 0.1627, 0.3255, 0.5974], ["Ga", 0.3297, 0.666, 0.5875], ["Ga", 0.3361, 0.1685, 0.5959], ["Ga", 0.4966, 0.5043, 0.5973], ["Ga", 0.6677, 0.8363, 0.597], ["Ga", 0.4966, 0.0034, 0.5975], ["Ga", 0.6672, 0.3413, 0.5957], ["Ga", 0.8323, 0.6697, 0.5957], ["Ga", 0.8255, 0.1639, 0.5938], ["N", 0.1625, 0.6651, 0.5809], ["N", 0.334, 0.0018, 0.5813], ["N", 0.1693, 0.167, 0.5814], ["N", 0.3268, 0.4962, 0.5822], ["N", 0.4989, 0.8358, 0.5827], ["N", 0.498, 0.339, 0.5821], ["N", 0.6647, 0.6692, 0.5823], ["N", 0.8288, 0.9993, 0.5807], ["N", 0.6598, 0.1693, 0.5818], ["N", 0.836, 0.5042, 0.5817], ["N", 0.9969, 0.8322, 0.5804], ["N", 0.999, 0.3302, 0.582], ["Ga", 0.164, 0.6662, 0.5392], ["Ga", 0.3343, 0.0012, 0.5404], ["Ga", 0.1678, 0.1671, 0.5403], ["Ga", 0.3326, 0.4967, 0.54], ["Ga", 0.5026, 0.8364, 0.5401], ["Ga", 0.4997, 0.334, 0.5409], ["Ga", 0.6667, 0.6671, 0.5409], ["Ga", 0.8326, 0.9998, 0.5399], ["Ga", 0.6652, 0.1674, 0.5406], ["Ga", 0.8334, 0.5007, 0.5405], ["Ga", 0.9988, 0.8326, 0.5397], ["Ga", 0.0004, 0.3328, 0.5406], ["N", 0.0, 0.5, 0.5266], ["N", 0.1667, 0.8333, 0.5266], ["N", 0.0, 0.0, 0.5266], ["N", 0.1667, 0.3333, 0.5266], ["N", 0.3333, 0.6667, 0.5266], ["N", 0.3333, 0.1667, 0.5266], ["N", 0.5, 0.5, 0.5266], ["N", 0.6667, 0.8333, 0.5266], ["N", 0.5, 0.0, 0.5266], ["N", 0.6667, 0.3333, 0.5266], ["N", 0.8333, 0.6667, 0.5266], ["N", 0.8333, 0.1667, 0.5266], ["Ga", 0.0, 0.5, 0.485], ["Ga", 0.1667, 0.8333, 0.485], ["Ga", 0.0, 0.0, 0.485], ["Ga", 0.1667, 0.3333, 0.485], ["Ga", 0.3333, 0.6667, 0.485], ["Ga", 0.3333, 0.1667, 0.485], ["Ga", 0.5, 0.5, 0.485], ["Ga", 0.6667, 0.8333, 0.485], ["Ga", 0.5, 0.0, 0.485], ["Ga", 0.6667, 0.3333, 0.485], ["Ga", 0.8333, 0.6667, 0.485], ["Ga", 0.8333, 0.1667, 0.485], ["N", 0.1667, 0.6667, 0.4715], ["N", 0.3333, 1.0, 0.4715], ["N", 0.1667, 0.1667, 0.4715], ["N", 0.3333, 0.5, 0.4715], ["N", 0.5, 0.8333, 0.4715], ["N", 0.5, 0.3333, 0.4715], ["N", 0.6667, 0.6667, 0.4715], ["N", 0.8333, 1.0, 0.4715], ["N", 0.6667, 0.1667, 0.4715], ["N", 0.8333, 0.5, 0.4715], ["N", 0.0, 0.8333, 0.4715], ["N", 1.0, 0.3333, 0.4715], ["Ga", 0.1667, 0.6667, 0.4299], ["Ga", 0.3333, 1.0, 0.4299], ["Ga", 0.1667, 0.1667, 0.4299], ["Ga", 0.3333, 0.5, 0.4299], ["Ga", 0.5, 0.8333, 0.4299], ["Ga", 0.5, 0.3333, 0.4299], ["Ga", 0.6667, 0.6667, 0.4299], ["Ga", 0.8333, 1.0, 0.4299], ["Ga", 0.6667, 0.1667, 0.4299], ["Ga", 0.8333, 0.5, 0.4299], ["Ga", 0.0, 0.8333, 0.4299], ["Ga", 1.0, 0.3333, 0.4299], ["N", 0.0, 0.5, 0.4164], ["N", 0.1667, 0.8333, 0.4164], ["N", 0.0, 0.0, 0.4164], ["N", 0.1667, 0.3333, 0.4164], ["N", 0.3333, 0.6667, 0.4164], ["N", 0.3333, 0.1667, 0.4164], ["N", 0.5, 0.5, 0.4164], ["N", 0.6667, 0.8333, 0.4164], ["N", 0.5, 0.0, 0.4164], ["N", 0.6667, 0.3333, 0.4164], ["N", 0.8333, 0.6667, 0.4164], ["N", 0.8333, 0.1667, 0.4164], ["Ga", 0.0, 0.5, 0.3748], ["Ga", 0.1667, 0.8333, 0.3748], ["Ga", 0.0, 0.0, 0.3748], ["Ga", 0.1667, 0.3333, 0.3748], ["Ga", 0.3333, 0.6667, 0.3748], ["Ga", 0.3333, 0.1667, 0.3748], ["Ga", 0.5, 0.5, 0.3748], ["Ga", 0.6667, 0.8333, 0.3748], ["Ga", 0.5, 0.0, 0.3748], ["Ga", 0.6667, 0.3333, 0.3748], ["Ga", 0.8333, 0.6667, 0.3748], ["Ga", 0.8333, 0.1667, 0.3748], ["N", 0.1667, 0.6667, 0.3613], ["N", 0.3333, 1.0, 0.3613], ["N", 0.1667, 0.1667, 0.3613], ["N", 0.3333, 0.5, 0.3613], ["N", 0.5, 0.8333, 0.3613], ["N", 0.5, 0.3333, 0.3613], ["N", 0.6667, 0.6667, 0.3613], ["N", 0.8333, 1.0, 0.3613], ["N", 0.6667, 0.1667, 0.3613], ["N", 0.8333, 0.5, 0.3613], ["N", 0.0, 0.8333, 0.3613], ["N", 1.0, 0.3333, 0.3613], ["H", 0.3333, 1.0, 0.3396], ["H", 0.1667, 0.1667, 0.3396], ["H", 0.3333, 0.5, 0.3396], ["H", 0.5, 0.8333, 0.3396], ["H", 0.6667, 0.6667, 0.3396], ["H", 0.6667, 0.1667, 0.3396], ["H", 0.8333, 0.5, 0.3396], ["H", 0.0, 0.8333, 0.3396], ["H", 1.0, 0.3333, 0.3396], ["Ga", 0.0021, 0.5, 1.0], ["Ga", 0.1679, 0.8316, 0.0019], ["Ga", 0.0033, 0.0011, 0.9996], ["Ga", 0.1689, 0.3316, 0.9982], ["Ga", 0.3371, 0.6655, 0.9989], ["Ga", 0.3303, 0.165, 0.0004], ["Ga", 0.5038, 0.5, 0.0002], ["Ga", 0.6705, 0.8321, 0.0003], ["Ga", 0.5, 0.9965, 0.0017], ["Ga", 0.6704, 0.3326, 0.0009], ["Ga", 0.8346, 0.6665, 0.9993], ["Ga", 0.8363, 0.169, 0.0011], ["N", 0.1707, 0.6648, 0.0138], ["N", 0.335, 0.0012, 0.0142], ["N", 0.1671, 0.1676, 0.0139], ["N", 0.3349, 0.4978, 0.0127], ["N", 0.5027, 0.8307, 0.0138], ["N", 0.5007, 0.3312, 0.0133], ["N", 0.6688, 0.6658, 0.0138], ["N", 0.8361, 0.0006, 0.0135], ["N", 0.6674, 0.1648, 0.0142], ["N", 0.8357, 0.5008, 0.0138], ["N", 0.0001, 0.8331, 0.0137], ["N", 0.0051, 0.3346, 0.0134], ["Ga", 0.1674, 0.666, 0.055], ["Ga", 0.3336, 0.0006, 0.0554], ["Ga", 0.1664, 0.1671, 0.055], ["Ga", 0.3331, 0.4995, 0.0544], ["Ga", 0.5002, 0.8324, 0.0551], ["Ga", 0.5, 0.333, 0.0549], ["Ga", 0.6672, 0.6666, 0.055], ["Ga", 0.8339, 0.0, 0.0549], ["Ga", 0.6669, 0.1666, 0.0554], ["Ga", 0.834, 0.5007, 0.055], ["Ga", 0.9994, 0.8333, 0.0549], ["Ga", 0.0014, 0.3339, 0.0548], ["N", 0.0, 0.5, 0.0687], ["N", 0.1667, 0.8333, 0.0687], ["N", 0.0, 0.0, 0.0687], ["N", 0.1667, 0.3333, 0.0687], ["N", 0.3333, 0.6667, 0.0687], ["N", 0.3333, 0.1667, 0.0687], ["N", 0.5, 0.5, 0.0687], ["N", 0.6667, 0.8333, 0.0687], ["N", 0.5, 0.0, 0.0687], ["N", 0.6667, 0.3333, 0.0687], ["N", 0.8333, 0.6667, 0.0687], ["N", 0.8333, 0.1667, 0.0687], ["Ga", 0.0, 0.5, 0.1102], ["Ga", 0.1667, 0.8333, 0.1102], ["Ga", 0.0, 0.0, 0.1102], ["Ga", 0.1667, 0.3333, 0.1102], ["Ga", 0.3333, 0.6667, 0.1102], ["Ga", 0.3333, 0.1667, 0.1102], ["Ga", 0.5, 0.5, 0.1102], ["Ga", 0.6667, 0.8333, 0.1102], ["Ga", 0.5, 0.0, 0.1102], ["Ga", 0.6667, 0.3333, 0.1102], ["Ga", 0.8333, 0.6667, 0.1102], ["Ga", 0.8333, 0.1667, 0.1102], ["N", 0.1667, 0.6667, 0.1238], ["N", 0.3333, 1.0, 0.1238], ["N", 0.1667, 0.1667, 0.1238], ["N", 0.3333, 0.5, 0.1238], ["N", 0.5, 0.8333, 0.1238], ["N", 0.5, 0.3333, 0.1238], ["N", 0.6667, 0.6667, 0.1238], ["N", 0.8333, 1.0, 0.1238], ["N", 0.6667, 0.1667, 0.1238], ["N", 0.8333, 0.5, 0.1238], ["N", 0.0, 0.8333, 0.1238], ["N", 1.0, 0.3333, 0.1238], ["Ga", 0.1667, 0.6667, 0.1653], ["Ga", 0.3333, 1.0, 0.1653], ["Ga", 0.1667, 0.1667, 0.1653], ["Ga", 0.3333, 0.5, 0.1653], ["Ga", 0.5, 0.8333, 0.1653], ["Ga", 0.5, 0.3333, 0.1653], ["Ga", 0.6667, 0.6667, 0.1653], ["Ga", 0.8333, 1.0, 0.1653], ["Ga", 0.6667, 0.1667, 0.1653], ["Ga", 0.8333, 0.5, 0.1653], ["Ga", 0.0, 0.8333, 0.1653], ["Ga", 1.0, 0.3333, 0.1653], ["N", 0.0, 0.5, 0.1789], ["N", 0.1667, 0.8333, 0.1789], ["N", 0.0, 0.0, 0.1789], ["N", 0.1667, 0.3333, 0.1789], ["N", 0.3333, 0.6667, 0.1789], ["N", 0.3333, 0.1667, 0.1789], ["N", 0.5, 0.5, 0.1789], ["N", 0.6667, 0.8333, 0.1789], ["N", 0.5, 0.0, 0.1789], ["N", 0.6667, 0.3333, 0.1789], ["N", 0.8333, 0.6667, 0.1789], ["N", 0.8333, 0.1667, 0.1789], ["Ga", 0.0, 0.5, 0.2204], ["Ga", 0.1667, 0.8333, 0.2204], ["Ga", 0.0, 0.0, 0.2204], ["Ga", 0.1667, 0.3333, 0.2204], ["Ga", 0.3333, 0.6667, 0.2204], ["Ga", 0.3333, 0.1667, 0.2204], ["Ga", 0.5, 0.5, 0.2204], ["Ga", 0.6667, 0.8333, 0.2204], ["Ga", 0.5, 0.0, 0.2204], ["Ga", 0.6667, 0.3333, 0.2204], ["Ga", 0.8333, 0.6667, 0.2204], ["Ga", 0.8333, 0.1667, 0.2204], ["N", 0.1667, 0.6667, 0.234], ["N", 0.3333, 1.0, 0.234], ["N", 0.1667, 0.1667, 0.234], ["N", 0.3333, 0.5, 0.234], ["N", 0.5, 0.8333, 0.234], ["N", 0.5, 0.3333, 0.234], ["N", 0.6667, 0.6667, 0.234], ["N", 0.8333, 1.0, 0.234], ["N", 0.6667, 0.1667, 0.234], ["N", 0.8333, 0.5, 0.234], ["N", 0.0, 0.8333, 0.234], ["N", 1.0, 0.3333, 0.234], ["H", 0.3333, 1.0, 0.2556], ["H", 0.1667, 0.1667, 0.2556], ["H", 0.3333, 0.5, 0.2556], ["H", 0.5, 0.8333, 0.2556], ["H", 0.6667, 0.6667, 0.2556], ["H", 0.6667, 0.1667, 0.2556], ["H", 0.8333, 0.5, 0.2556], ["H", 0.0, 0.8333, 0.2556], ["H", 1.0, 0.3333, 0.2556], ["O", 0.3591, 0.0265, 0.6922], ["O", 0.4862, 0.4783, 0.7392], ["O", 0.4924, 0.5399, 0.6351], ["O", 0.9985, 0.5007, 0.961], ["Mg", 0.3204, 0.8201, 0.9418], ["O", 0.7154, 0.539, 0.7701], ["O", 0.015, 0.8241, 0.9159], ["O", 0.2189, 0.6922, 0.7383], ["O", 0.907, 0.5852, 0.7038], ["O", 0.8024, 0.3554, 0.8519], ["O", 0.4934, 0.9844, 0.9623], ["Y", 0.1207, 0.8008, 0.716], ["Mg", 0.8815, 0.6718, 0.8908], ["O", 0.1649, 0.6753, 0.9161], ["Mg", 0.3114, 0.8995, 0.6586], ["O", 0.7868, 0.8102, 0.7382], ["Mg", 0.1609, 0.9752, 0.9419], ["Y", 0.7828, 0.4704, 0.8085], ["O", 0.2159, 0.4817, 0.7705], ["Mg", 0.9902, 0.1656, 0.9401], ["Y", 0.5392, 0.22, 0.663], ["Mg", 0.5194, 0.0257, 0.7119], ["Y", 0.0016, 0.6592, 0.6569], ["O", 0.3565, 0.2704, 0.7938], ["Mg", 0.7177, 0.7063, 0.7876], ["O", 0.6671, 0.3771, 0.6335], ["O", 0.5012, 0.338, 0.9165], ["O", 0.0434, 0.8783, 0.6808], ["O", 0.703, 0.6793, 0.8959], ["O", 0.6914, 0.1877, 0.6888], ["O", 0.7795, 0.6544, 0.826], ["O", 0.5372, 0.4016, 0.8479], ["Y", 0.8887, 0.0683, 0.8193], ["O", 0.8493, 0.9996, 0.9168], ["O", 0.03, 0.7175, 0.8607], ["O", 0.0252, 0.3772, 0.7013], ["O", 0.895, 0.9, 0.7936], ["Mg", 0.8414, 0.3478, 0.939], ["Y", 0.2806, 0.4042, 0.8077], ["Y", 0.7495, 0.8947, 0.8776], ["Y", 0.8501, 0.8653, 0.6624], ["Mg", 0.0598, 0.2197, 0.7121], ["O", 0.8297, 0.6774, 0.6354], ["O", 0.5656, 0.3988, 0.688], ["Mg", 0.6194, 0.6014, 0.8525], ["O", 0.1513, 0.9754, 0.746], ["O", 0.9715, 0.3107, 0.9128], ["O", 0.4942, 0.1008, 0.8504], ["O", 0.803, 0.1608, 0.6318], ["Mg", 0.6779, 0.4894, 0.9411], ["Y", 0.0015, 0.8468, 0.8277], ["O", 0.1742, 0.3245, 0.9579], ["O", 0.6749, 0.3289, 0.9617], ["O", 0.202, 0.7228, 0.6804], ["O", 0.8065, 0.3264, 0.7502], ["Y", 0.6325, 0.3422, 0.881], ["Mg", 0.647, 0.5276, 0.6535], ["Mg", 0.5218, 0.3566, 0.7674], ["Mg", 0.4033, 0.4114, 0.7019], ["Mg", 0.9691, 0.9592, 0.756], ["Mg", 0.1839, 0.5701, 0.7042], ["Mg", 0.4778, 0.9814, 0.8848], ["O", 0.3147, 0.1605, 0.9605], ["O", 0.5119, 0.6495, 0.7897], ["O", 0.5656, 0.7453, 0.8513], ["Mg", 0.1752, 0.6423, 0.7773], ["O", 0.8102, 0.489, 0.9112], ["O", 0.0146, 0.0094, 0.9604], ["O", 0.2291, 0.9911, 0.8152], ["Mg", 0.3425, 0.9236, 0.8315], ["O", 0.9933, 0.9952, 0.6306], ["O", 0.3306, 0.977, 0.9135], ["O", 0.5957, 0.9922, 0.7459], ["O", 0.1632, 0.8254, 0.6314], ["O", 0.8406, 0.1804, 0.962], ["Mg", 0.681, 0.1732, 0.8302], ["Mg", 0.2872, 0.0782, 0.7779], ["Mg", 0.6376, 0.1645, 0.7672], ["O", 0.6515, 0.1637, 0.9069], ["O", 0.5132, 0.4993, 0.9607], ["Mg", 0.1744, 0.8192, 0.8915], ["O", 0.6659, 0.8549, 0.6362], ["Y", 0.1613, 0.4923, 0.9308], ["O", 0.8327, 0.6659, 0.9599], ["Y", 0.9753, 0.2957, 0.6563], ["O", 0.9585, 0.131, 0.7465], ["O", 0.3561, 0.5629, 0.7007], ["Mg", 0.4426, 0.7164, 0.8198], ["O", 0.0074, 0.5352, 0.8007], ["O", 0.5324, 0.8458, 0.9059], ["O", 0.2351, 0.227, 0.7012], ["O", 0.5778, 0.8969, 0.6897], ["O", 0.9215, 0.0812, 0.6841], ["O", 0.6694, 0.6798, 0.6832], ["Y", 0.4118, 0.6237, 0.7483], ["Y", 0.9671, 0.312, 0.7727], ["Y", 0.1634, 0.1112, 0.659], ["O", 0.3486, 0.6676, 0.9594], ["Mg", 0.3944, 0.676, 0.8769], ["O", 0.7764, 0.153, 0.7964], ["Mg", 0.8404, 0.2404, 0.8813], ["O", 0.0055, 0.4879, 0.6345], ["O", 0.346, 0.1611, 0.6352], ["Mg", 0.6635, 0.0222, 0.6562], ["Y", 0.4972, 0.6959, 0.6664], ["O", 0.1503, 0.2958, 0.6364], ["O", 0.2951, 0.7577, 0.8079], ["Y", 0.1281, 0.6037, 0.8411], ["O", 0.1697, 0.8286, 0.9634], ["Mg", 0.3523, 0.3427, 0.9404], ["Mg", 0.8667, 0.8474, 0.9393], ["Y", 0.6778, 0.007, 0.9379], ["Y", 0.4871, 0.1589, 0.9388], ["O", 0.7605, 0.0783, 0.8556], ["Mg", 0.4453, 0.2258, 0.826], ["O", 0.6037, 0.2619, 0.8006], ["O", 0.0646, 0.2638, 0.8107], ["Y", 0.7152, 0.5896, 0.7227], ["O", 0.3186, 0.8062, 0.8649], ["O", 0.936, 0.9554, 0.8531], ["O", 0.2895, 0.547, 0.8421], ["O", 0.4914, 0.0011, 0.6373], ["O", 0.4528, 0.1645, 0.7496], ["O", 0.3478, 0.5263, 0.9073], ["Mg", 0.8389, 0.3671, 0.7107], ["Y", 0.5239, 0.6639, 0.9323], ["Mg", 0.3089, 0.1216, 0.7213], ["Mg", 0.0083, 0.6692, 0.9423], ["Y", 0.7527, 0.9815, 0.7227], ["O", 0.6828, 0.8321, 0.9608]]}, "definitions": "The barrier for holes is the channel's valence edge less the insulator's, and that for electrons is the insulator's conduction edge less the channel's. By our own rule, the glass's valence edge passes over one filled level for every 20 anions, which in oxides usually puts it 0.2 to 0.7 eV under the highest, and with nitrogen can put it further. Its conduction edge passes over up to as many empty levels that are spread over fewer than ten atoms.", "notes_on_the_results": {"known_limit": "Against 12 measured cases on GaN and SiC, ten of this method's conduction edges were within about 0.8 eV, as often high as low. MgO's was about 3 eV too low, and that of an oxide of Al and Ti 1.5 eV too high. So a change in the barrier for electrons between insulators was no better than predicting none. "}, "run_times": ["r²SCAN and HSE06 on the channel's crystal (4 atoms): 11 s on 16 vCPUs (Intel Xeon).", "melt, quench and vibrations of the glass with PET-MAD, 6 runs (110 atoms): 3,032 to 3,095 s each on 4 vCPUs (AMD EPYC).", "r²SCAN relaxation of the glass in the DFT code, 6 runs (110 atoms): 83 to 278 s each on 16 vCPUs (AMD EPYC, Intel Xeon).", "levels of the glass in the DFT code, once with HSE06 and twice with dielectric-dependent PBE0, 6 runs (110 atoms): 227 to 669 s each on 16 vCPUs (AMD EPYC, Intel Xeon).", "melt and quench of the insulator on the channel with PET-MAD, 10 runs (298 atoms): 686 to 2,311 s each on 16 vCPUs (AMD EPYC, Intel Xeon).", "r²SCAN relaxation of the stack in the DFT code, 10 runs (388 atoms): 307 to 519 s each on 16 vCPUs (AMD EPYC, Intel Xeon)."]}